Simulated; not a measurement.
{"formula": "MgZrRh2", "space_group": "P4/mmm", "property": "plasma frequency and Fermi velocity", "method": {"name": "r²SCAN", "program": "The DFT code and BoltzTraP2 26.3.1", "known_error": "In our tests on 28 metals, its plasma frequencies missed the measured ones by 13% in the median and were mostly too high, most of all in the magnets Fe and FeSn, at 1.7 and 2.6 times the measured."}, "notes": ["BoltzTraP2 interpolated the bands from 4785 irreducible k-points. The sums over the Fermi surface are at 300 K, without spin–orbit coupling. The plasma frequency is Drude's, unscreened. All electrons are taken to have one mean free path λ, which isn't calculated. Correlations that make electrons heavier are left out."], "values": {"plasma_frequency_eV": 3.12, "rms_fermi_velocity_1e5_m_per_s": 4.41, "resistivity_times_mean_free_path_1e-16_ohm_m2": 25.7, "lowest_plasma_frequency_eV": 3.09, "highest_plasma_frequency_eV": 3.18, "resistivity_times_mean_free_path_along_best_axis_1e-16_ohm_m2": 24.1, "resistivity_times_mean_free_path_along_worst_axis_1e-16_ohm_m2": 29.5}, "structure": {"cell": {"a": 3.239, "c": 6.224}, "sites": [["Mg", "1a", 0, 0, 0], ["Zr", "1b", 0, 0, 0.5], ["Rh", "2h", 0.5, 0.5, 0.2514]], "relaxed_in": "r²SCAN", "starting_structure": "a calculated one from the Open Quantum Materials Database"}, "ground_state": {"method": "r²SCAN", "program": "dft", "energy_above_hull_meV_per_atom": 29, "magnetic_order": "none"}, "notes_on_the_results": {"notes": ["The plasma frequency is 3.09 eV in the ab plane and 3.18 along c, with a root mean square of 3.12. On their own k-mesh, these sums have 0.31 states per eV and atom at the Fermi level.", "The resistivity times λ is 24.1 × 10⁻¹⁶ Ω m² in the ab plane and 29.5 along c, with a harmonic mean of 25.7.", "The remaining notes are on the crystal's structure and ground state.", "The crystal lies 29 meV per atom above another structure of this formula, one from the Materials Project in space group Fm-3m."]}, "run_times": {"this_property": ["r²SCAN single point with band energies, 7 runs (4 atoms, 648 k-points): from 11 s (bands at 126 k-points) to 20 s (bands at 720 k-points) on 4 vCPUs (Intel Xeon), summing to 1.7 min.", "r²SCAN single point with band energies, 3 runs (4 atoms, 648 k-points): from 9 s (bands at 2,393 k-points) to 14 s (bands at 2,392 k-points) on 16 vCPUs (Intel Xeon), summing to 34 s.", "BoltzTraP2, band interpolation and Boltzmann transport, 4 runs (4 atoms, 4 bands): from 8 s (126 irreducible k-points) to 24 s (1,800 irreducible k-points) on 4 vCPUs (AMD EPYC), summing to 50 s.", "BoltzTraP2, band interpolation and Boltzmann transport (4 atoms, 4 bands, 4,785 irreducible k-points): 2.1 min on 32 vCPUs (Intel Xeon).", "Together these used 88 vCPU-minutes."]}}